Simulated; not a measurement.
{"formula": "Ru2TaSi", "space_group": "I4/mmm", "property": "orbital make-up of the electronic states", "method": {"name": "r²SCAN, with Löwdin's projections of the states", "program": "our DFT code", "known_error": "In our tests on 61 crystals, our DFT code and VASP agreed within 0.05 eV on a centre and 1 point on a share nine times in ten, but another choice of orbitals often changes a share by 10 to 60% of itself, and typically moves a centre by 0.1 eV, or by 0.3 for an early metal's d and 0.7 for a metal's p."}, "notes": ["Our DFT code projects the states on free atoms' orbitals, made orthogonal by Löwdin's method, and our own script averages over energy, so counts and shares are approximate.", "A shell's centre is the mean energy of the middle 80% of its filled states, over all its element's atoms, and its marks are the means around their 10% and 90% points. Its count includes its share of the bonds, so a formally empty shell has one too.", "Energies are from the Fermi level, and states are counted down to −12 eV, or −17 for Ta 5d and Si 3p. A shell may have gaps between its marks, so its centre is a mean and needn't be a level. Weight in a distant band can pull a mark far out, and the centre too.", "Densities of states are of both spins, and are converged to about 5%, except beside narrow peaks and in dips. Those at the Fermi level are averaged over about 0.1 eV, so beside a steep edge they take in its tail.", "The rest of the states lies in shells that aren't named, such as most elements' outer s, or in no orbital, as between the atoms. Most metals' empty p shells aren't projected on, so their neighbours' counts and shares take in part of that weight.", "These states are calculated without spin–orbit coupling, which would split Ta 5d."], "structure": {"cell": {"a": 4.126, "c": 6.664}, "sites": [["Ru", "4d", 0, 0.5, 0.25], ["Ta", "2a", 0, 0, 0], ["Si", "2b", 0, 0, 0.5]], "relaxed_in": "r²SCAN", "starting_structure": "a calculated one from the Materials Project"}, "values": {"filled_shells": {"Ru 4d": {"electrons_per_atom": 7.4, "centre_eV": -3.32, "lower_mark_eV": -5.9, "upper_mark_eV": -1.2}, "Ta 5d": {"electrons_per_atom": 3.7, "centre_eV": -3.98, "lower_mark_eV": -6.9, "upper_mark_eV": -1.9}, "Si 3p": {"electrons_per_atom": 2.8, "centre_eV": -5.09, "lower_mark_eV": -7.0, "upper_mark_eV": -2.1}}, "states_at_the_fermi_level_per_eV_per_atom": 0.37, "mean_states_per_eV_per_atom_in_ranges_from_the_fermi_level": {"−1.5 to 0 eV": 0.4, "−0.3 to 0 eV": 0.42, "0 to 0.3 eV": 0.37, "0 to 1.5 eV": 0.66}, "shares_at_the_fermi_level_percent": {"Ru 4d": 56, "Ta 5d": 26, "Si 3p": 10, "the rest": 8}, "states_at_the_fermi_level_per_eV_per_atom_of_its_element": {"Ru 4d": 0.42, "Ta 5d": 0.38, "Si 3p": 0.14}}, "ground_state": {"method": "r²SCAN", "program": "our DFT code", "energy_above_hull_meV_per_atom": 42, "magnetic_order": "none"}, "notes_on_the_results": {"notes": ["Within 1.5 eV of the Fermi level the density of states, per eV and atom and averaged over about 0.1 eV, is highest (1.22) at the upper end of that range. Within 1.5 eV of the Fermi level it is lowest (0.17) at −0.65 eV.", "The remaining notes are on the crystal's structure and ground state.", "The crystal's relaxation began in space group Fm-3m with 4 atoms in the primitive cell, and didn't keep that symmetry."]}, "run_times": {"this_property": ["Our DFT code, r²SCAN single point with density of states (4 atoms, 11×11×11 k-mesh, 20×20×20 k-mesh for the density of states): 53 s on 4 vCPUs (Intel Xeon)."]}}